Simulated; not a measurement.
{"formula": "BaCoP", "space_group": "Cmce", "property": "phonon-limited electrical resistivity", "method": {"name": "An attempt at harmonic phonons and their coupling to the electrons by linear response in r²SCAN, without spin–orbit coupling, and then at the Boltzmann equation, whose result our own script scales to the converged plasma energy", "program": "dft", "known_error": "In our tests it gave 0.35 to 1.6 times the measured resistivities of 37 compounds, and typically 0.85 times."}, "notes": ["The remaining notes are on the crystal's structure and ground state.", "r²SCAN puts the magnetic metals Cr, Fe and Co too low in energy beside many of their compounds, so one that has been made can seem unstable, most of all where that element is among its competing phases.", "r²SCAN can give a metal moments that are too large, or that the real one lacks, and can choose the wrong order."], "caution": "Some of these results are doubtful; see the notes after them.", "structure": {"cell": {"a": 9.925, "b": 7.383, "c": 7.366}, "sites": [["Ba", "8d", 0.1852, 0, 0], ["Co", "8f", 0, 0.1184, 0.3806], ["P", "8f", 0, 0.1733, 0.6727]], "relaxed_in": "r²SCAN", "starting_structure": "a calculated one from the Open Quantum Materials Database"}, "values": {"resistivity_300K_microohm_cm": null}, "ground_state": {"method": "r²SCAN", "program": "dft", "energy_above_hull_meV_per_atom": 34, "magnetic_order": "antiferromagnetic"}, "notes_on_the_results": {"notes": ["No value is given. The ground state has moments, which a run in PBEsol didn't keep, and this calculation is of the crystal without them.", "The run's numbers follow all the same. They may be far off.", "The DFT code relaxed the crystal again in r²SCAN, where its volume is 1.1% smaller. Linear response gave its harmonic phonons and their coupling to the electrons, on a mesh that stands for a supercell 12 Å wide. The electrons' smearing of 0.4 eV, with which the phonons were calculated, can hide a weak charge-density wave. For the sums over the Fermi surface, the phonons and their coupling were interpolated onto a much denser mesh.", "By the Boltzmann equation, phonons give a perfect crystal 130 μΩ cm at 300 K, as the inverse of its mean conductivity. It is 198 along a, 113 along b and 109 along c.", "Carriers, in r²SCAN: a plasma energy of 1.66 eV, 0.45 states per eV per atom at the Fermi level, and a root mean square speed of 0.23 × 10⁶ m/s. The plasma energy is a root mean square over directions. It is 1.21 along a, 1.83 along b and 1.85 along c.", "Scattering: λ = 0.30, and λ_tr = 0.33 with each collision counted by how much it turns the current. Half of λ_tr comes from phonons under 24.8 meV. The lifetime, by Drude's formula, is 13.7 fs.", "In μΩ cm, the resistivity is 1207 λ_tr over the square of the plasma energy in eV, times 0.92 for how fully 300 K excites the phonons, and times 0.97 for the rest: the current favours the states that scatter least, and the bands change within kT of the Fermi level. With only the temperature and the phonons' excitation changed, as in Ziman's formula, it rises by 0.389% per K at 300 K, and falls to 16.2 μΩ cm at 77 K, where that formula errs high. Half of the resistivity at 77 K comes from phonons under 12.4 meV.", "The mean free path, weighted by the current, is 3.94 nm. A square wire 8 nm wide along c, the best of three directions at right angles, would have 145 μΩ cm, if its walls scatter every electron diffusely. Wires in other directions may differ: in our two tests on cubic metals, they gave up to 7% more in NiAl, and about twice as much in ReO₃.", "By Drude's formula, the resistivity is scaled from the plasma energy on the Fermi surface's mesh to the converged one. The mean free path isn't scaled, and its change with the mesh isn't given. With an eighth of the points on the mesh for the Fermi surface, the resistivity comes out within 1%, and the wire's differs by under 1%. The density of states on the mesh for the Fermi surface is 5% below the converged one, so λ is probably about as much too low. The figure that is given for the states at the Fermi level is the converged one, and not the mesh's. The phonons' own mesh wasn't refined. At q = (0, 0, 0.5), q = (0.5, 0.5, 0) and q = (1, 0, 0.5) in the reciprocal axes of the cell that is given, where a distortion would double the primitive cell, the phonons are merely interpolated, so an instability there could be missed.", "The remaining notes are on the crystal's structure and ground state.", "In its magnetic order, a distortion strains the crystal by up to 0.3% and shifts atoms by up to 0.01 Å, which is averaged out in the structure that is given."]}, "run_times": {"this_property": ["r²SCAN single point (12 atoms, 36 k-points): 7 s on 4 vCPUs (Intel Xeon).", "r²SCAN single point (12 atoms, 384 k-points): 19 s on 16 vCPUs (Intel Xeon).", "r²SCAN relaxation (12 atoms, 144 k-points, 5 steps): 9 s on 16 vCPUs (AMD EPYC).", "r²SCAN DFPT electron–phonon coupling with its ground state, Boltzmann resistivity and Eliashberg equations (12 atoms, 216 k-points, 8-point q-mesh, 4,096-point fine k- and q-mesh): 81 min on 60 vCPUs (Intel Xeon).", "Together these used 81 vCPU-hours."]}}